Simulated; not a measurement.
{"formula": "ScFeNi2C", "space_group": "P4/mmm", "property": "altermagnetism and spin splitting", "method": {"name": "r²SCAN", "program": "dft", "known_error": "Its classing of a given order agreed with a second analysis for all 137 antiferromagnets in our tests, so it is as sure as the calculated order and structure."}, "notes": ["The remaining notes are on the crystal's structure and ground state.", "r²SCAN puts the magnetic metals Cr, Fe and Co too low in energy beside many of their compounds, so one that has been made can seem unstable, most of all where that element is among its competing phases.", "r²SCAN can give a metal moments that are too large, or that the real one lacks, and can choose the wrong order."], "caution": "The crystal's structure or ground state is in some doubt; see the notes after the results.", "values": {"is_altermagnet": false, "largest_spin_moment_within_a_sphere_μB": 1.87}, "structure": {"cell": {"a": 3.86, "c": 3.847}, "sites": [["Sc", "1a", 0, 0, 0], ["Fe", "1c", 0.5, 0.5, 0], ["Ni", "2e", 0, 0.5, 0.5], ["C", "1d", 0.5, 0.5, 0.5]], "relaxed_in": "r²SCAN", "starting_structure": "a calculated one from the Alexandria database"}, "ground_state": {"method": "r²SCAN", "program": "dft", "energy_above_hull_meV_per_atom": 138, "magnetic_order": "antiferromagnetic"}, "notes_on_the_results": {"notes": ["In the calculated order, spins are opposed in 1/3 of the Fe–Fe pairs at 3.86 Å and in 2/3 at 5.45 Å. The real crystal's pattern can be another.", "It isn't an altermagnet, since a translation takes one spin's atoms to the other's, which makes the two spins' bands the same at every k-point. None of the orders that were searched is one.", "The remaining notes are on the crystal's structure and ground state.", "Against the structure on which the magnetic orders were first compared, the lowest one's relaxation strains the crystal by up to 1.5%."]}}